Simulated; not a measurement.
{"formula": "Nb3Mn8Zn", "space_group": "Cm", "property": "plasma frequency and Fermi velocity", "method": {"name": "r²SCAN", "program": "The DFT code and BoltzTraP2 26.3.1", "known_error": "In our tests on 28 metals, its plasma frequencies missed the measured ones by 13% in the median and were mostly too high, most of all in the magnets Fe and FeSn, at 1.7 and 2.6 times the measured."}, "notes": ["BoltzTraP2 interpolated the bands from 349 irreducible k-points. The sums over the Fermi surface are at 300 K, without spin–orbit coupling. The plasma frequency is Drude's, unscreened. All electrons are taken to have one mean free path λ, which isn't calculated. Correlations that make electrons heavier are left out.", "These are the figures of the magnetic order that is given, and can change much with that order.", "The remaining notes are on the crystal's structure and ground state.", "r²SCAN can give a metal moments that are too large, or that the real one lacks, and can choose the wrong order.", "r²SCAN's large moments on Mn made several metals' volumes over 5% too large in our tests."], "caution": "The crystal's structure or ground state is in some doubt; see the notes after the results.", "values": {"plasma_frequency_eV": 1.72, "rms_fermi_velocity_1e5_m_per_s": 1.54, "resistivity_times_mean_free_path_1e-16_ohm_m2": 27.6, "lowest_plasma_frequency_eV": 1.53, "highest_plasma_frequency_eV": 1.84, "resistivity_times_mean_free_path_along_best_axis_1e-16_ohm_m2": 24.0, "resistivity_times_mean_free_path_along_worst_axis_1e-16_ohm_m2": 32.9, "spin_polarisation_of_current_percent": 11}, "structure": {"cell": {"a": 8.385, "b": 5.074, "c": 8.566, "beta": 108.18}, "sites": [["Nb", "2a", 0, 0, 0], ["Nb", "2a", 0.1225, 0, 0.3756], ["Nb", "2a", 0.4931, 0, 0.5043], ["Mn", "2a", 0.0402, 0, 0.681], ["Mn", "2a", 0.3085, 0, 0.9332], ["Mn", "2a", 0.5429, 0, 0.1838], ["Mn", "2a", 0.7994, 0, 0.4354], ["Mn", "4b", 0.2944, 0.2493, 0.6924], ["Mn", "4b", 0.2963, 0.2511, 0.1895], ["Zn", "2a", 0.6207, 0, 0.8794]], "relaxed_in": "r²SCAN", "starting_structure": "a calculated one from the Alexandria database"}, "ground_state": {"method": "r²SCAN", "program": "dft", "energy_above_hull_meV_per_atom": 104, "magnetic_order": "ferrimagnetic", "kind_of_order_is_decided_in_this_method": false}, "notes_on_the_results": {"notes": ["The plasma frequency is 1.84 eV along b, 1.79 at 2° from a and 1.53 at 2° from the normal to the ab plane, with a root mean square of 1.72.", "The resistivity times λ is 24.0 × 10⁻¹⁶ Ω m² along b, 27.3 at 8° from a and 32.9 at 8° from the normal to the ab plane, with a harmonic mean of 27.6.", "The mean plasma frequency is 1.29 eV for the majority spin and 1.15 eV for the minority spin, which add in squares. In these sums the two spins have 0.41 and 0.28 states per eV and atom, with root-mean-square velocities of 1.49 and 1.60 × 10⁵ m/s. With one relaxation time, the current's spin polarisation is 11%, in favour of the majority spin.", "The remaining notes are on the crystal's structure and ground state.", "The crystal's relaxation began in space group R3m with 12 atoms in the primitive cell, and didn't keep that symmetry.", "The magnetic order is undecided, since the lowest states are too close to rank with confidence."]}, "run_times": {"this_property": ["r²SCAN single point with band energies, 3 runs (12 atoms, 500 k-points, spin-polarised): from 78 s (bands at 132 k-points) to 2.2 min (bands at 320 k-points) on 16 vCPUs (Intel Xeon), summing to 5.2 min.", "BoltzTraP2, band interpolation and Boltzmann transport, 2 runs (12 atoms): 6 s (17 bands, 132 irreducible k-points) and 6 s (18 bands, 349 irreducible k-points) on 4 vCPUs (AMD EPYC).", "Together these used 84 vCPU-minutes."]}}